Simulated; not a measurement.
{"formula": "LiCeBe2H8", "space_group": "P-3", "property": "band gap", "method": {"name": "HSE06, without phonons or spin–orbit coupling", "program": "dft", "known_error": "We have no test on such magnets, and in our tests on 44 magnetic insulators of 3d metals HSE06 missed the measured gap by 0.7 eV on average."}, "notes": ["The remaining notes are on the crystal's structure and ground state.", "r²SCAN leaves the 4f electron of trivalent Ce at the Fermi level, which can make an insulator a metal. A partly filled 4f shell has several states in r²SCAN, and a calculation can end in one that is up to 0.1 eV per atom above the lowest.", "r²SCAN can choose the wrong magnetic order, or give one to a crystal that really has none."], "caution": "The crystal's structure or ground state is in some doubt; see the notes after the results.", "values": {"band_gap_eV": 3.39, "gap_type": "direct", "valence_top_at": "A", "conduction_bottom_at": "A", "least_direct_gap_eV": 3.39}, "structure": {"cell": {"a": 4.458, "c": 6.621}, "sites": [["Li", "1a", 0, 0, 0], ["Ce", "1b", 0, 0, 0.5], ["Be", "2d", "1/3", "2/3", 0.2522], ["H", "2d", "1/3", "2/3", 0.4781], ["H", "6g", 0.067, 0.3286, 0.2071]], "relaxed_in": "r²SCAN", "starting_structure": "a calculated one from the Alexandria database"}, "ground_state": {"method": "r²SCAN", "program": "dft", "energy_above_hull_meV_per_atom": 0, "band_gap_eV": 0.92, "magnetic_order": "ferromagnetic", "kind_of_order_is_decided_in_this_method": false}, "notes_on_the_results": {"notes": ["Both edges belong to the majority spin.", "The remaining notes are on the crystal's structure and ground state.", "The magnetic order is undecided, since the lowest states are too close to rank with confidence."]}, "run_times": {"this_property": ["HSE06 single point with band energies (12 atoms, 72 k-points, bands at 2 k-points, spin-polarised): 3.0 min on 16 vCPUs (Intel Xeon)."]}}